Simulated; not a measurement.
{"property": "hyperfine couplings of a paramagnetic defect, as ESR and ENDOR would see them", "host": "β-Ga₂O₃", "formula": "Ga2O3", "defect": "Cd on a site of Ga", "symbol": "Cd_Ga", "charge": 1, "spin_S": "1", "lies_on": "site 2 of Ga's 2 kinds (6 O at a mean 2.00 Å in the crystal)", "method": "Every coupling is calculated by DFT, and not measured, in the plane-wave PAW program VASP 6.6.1 (a patched build), with the tensors as in Szász, Hornos, Marsman and Gali (Phys. Rev. B 88, 075202). Each is under its method's name: the screened hybrid HSE06; DD-PBE0, an unscreened hybrid with a share of 1/ε∞ = 0.265 of exact exchange (with ε∞ from r²SCAN in our DFT code); the meta-GGA r²SCAN; or the GGA PBEsol. With less exact exchange a trapped carrier tends to spread further. The cell has 170 sites, on r²SCAN's lattice from our DFT code, with the Γ point alone, a cutoff of 405 eV and the PAW files Cd_GW, Ga_d_GW and O. The starting structure and the spin came from an earlier search over sites, shapes and spins, in r²SCAN and HSE06 in our DFT code. HSE06 relaxed it at that spin, aiming at forces under 0.05 eV/Å. Each method was then made self-consistent at that one structure and spin, from HSE06's orbitals. The contact term includes VASP's perturbative term for the core's polarisation at O, which VASP finds with a GGA's potential in every method. It leaves out the frozen core's polarisation at Cd and Ga. No zero-field splitting is given, since this method can't give one for spins on heavier atoms or on separate anions. The calculation is scalar-relativistic, with no spin–orbit coupling, and so has no g shift and no orbital term. It has no vibrations either. Nuclear spins, moments and abundances are from EasySpin's table, after Stone (IAEA INDC(NDS)-0658 and 0650).", "lab_check": "For nuclei other than transition-metal guests' own, the method passed its check against 73 measured couplings of 45 centres: HSE06's median error in a coupling's size was 7%, with 65 within 30%. DD-PBE0's was 7%, r²SCAN's 10% and PBEsol's 19%. HSE06's median error in 16 measured quadrupole couplings' sizes was 8%, and 58 of 71 centres had the point group of their source's model. Signs weren't checked, and many of the measured values were read from abstracts or from others' tables. Another 8 measured centres have no finished calculation.", "known_error": "In tests in HSE06 on a few centres, the largest coupling of the atom with the most spin changed by up to 7% in a cell twice as large (5 centres, in SiC, AlN, Si₃N₄ and HfO₂), by up to 3% with a higher cutoff and finer grids (9 centres), and by under 1% when relaxed further (10). In the first two of those tests, weaker couplings changed by up to 11% and 6%. All of those were at the Γ point. For five more centres in smaller cells of InGaZnO₄, In₂O₃ and ZnO, three of them at a mean-value point, the higher cutoff and finer grids changed none by over 4%. In narrower gaps the spin reaches further, and the errors are larger: for Se⁺ in Si, in PBEsol, 512 sites on a mesh changed the nearest Si's coupling by about 20%, and a weaker one by over a factor of two. Each PAW file was tested on a few small radicals or free ions, against all-electron X2C in PySCF in the same functional, with the coupling's operator by our own code. Each isotope below has VASP's error in a for the worst test with s-like spin, and for the worst with pure p or d spin, whose a comes from polarisation alone, where there was such a test. Those errors are percentages of the all-electron HSE06 value, and a positive one lies on the side away from zero. With p or d spin, much of r²SCAN's and PBEsol's difference from HSE06 in a is this error in the core's treatment, so b and the atoms' spins compare the functionals more fairly. The field gradients weren't tested in that way. Quadrupole couplings of B, Zn, Ga, Ge and In may be somewhat off. Searching 47 defects again, with three times the random moves, found a state that was over 0.1 eV lower at 5 of their 154 stable charges (3%), all in oxides.", "definitions": "Couplings are for H = S·A·I, with the state's whole spin S, and include the sign of the isotope's magnetic moment. The isotropic part a is the contact term. The axial part b is half of the dipolar principal value of largest size, so an axial tensor has a + 2b along its axis and a − b across it. At g = 2, 28.0 MHz splits a line by 1 mT. Vzz is the electric field gradient's principal value of largest size, and η is |Vxx − Vyy|/|Vzz|. In the methods other than HSE06, b and Vzz are from the principal values whose axes lie nearest to HSE06's. An atom's spin is the net spin, in electrons, of all the space that is nearer to it than to any other atom, so a vacancy's is shared among its neighbours. The parts by angular momentum are those within its PAW sphere, which misses much of a diffuse orbital and can take in some of a neighbour's. Places are in Å from the defect's middle. They and the axes are in the Cartesian frame of the primitive cell below. A small v is a vacancy.", "notes": ["The a of Cd is rough here, as it leaves out the core's polarisation. VASP's term for that is 14% of it in r²SCAN and 23% of it in PBEsol."], "structure_in_HSE06": {"in_words": "One Cd lies on a 6-fold site of Ga, with 6 O at 2.06 to 2.20 Å.", "atoms_as_element_x_y_z_spin": ["Cd 0.00 0.00 0.00 0.19", "O -2.01 0.00 -0.44 0.15", "O 2.01 0.00 0.69 0.26", "O 0.50 -1.68 -1.27 0.50", "O 0.50 1.69 -1.27 0.50", "O -0.12 1.65 1.44 0.10", "O -0.12 -1.65 1.44 0.10"]}, "spin_on_all_atoms_by_element": {"HSE06": {"Cd": 0.19, "Ga": -0.03, "O": 1.84}, "DD-PBE0": {"Cd": 0.18, "Ga": -0.03, "O": 1.85}, "r²SCAN": {"Cd": 0.2, "Ga": -0.03, "O": 1.83}, "PBEsol": {"Cd": 0.21, "Ga": -0.01, "O": 1.8}}, "isotopes": {"¹¹¹Cd": {"I": "1/2", "γ/2π_MHz/T": -9.069, "natural_abundance_percent": 12.8, "tests_on_radicals": {"with s-like spin": {"all_electron_a_in_HSE06_MHz": -3658, "VASP's_error_percent": {"HSE06": -2, "r²SCAN": -4, "PBEsol": 2}}, "VASP's_error_in_b_in_HSE06_percent": 3}}, "¹⁷O": {"I": "5/2", "γ/2π_MHz/T": -5.774, "Q_barn": -0.0256, "natural_abundance_percent": 0.038, "tests_on_radicals": {"with s-like spin": {"all_electron_a_in_HSE06_MHz": -275, "VASP's_error_percent": {"HSE06": 3, "r²SCAN": 15, "PBEsol": 6}}, "with pure p spin": {"all_electron_a_in_HSE06_MHz": -58.8, "VASP's_error_percent": {"HSE06": 5, "r²SCAN": 69, "PBEsol": 19}}, "VASP's_error_in_b_in_HSE06_percent": 2}}, "⁶⁹Ga": {"I": "3/2", "γ/2π_MHz/T": 10.248, "Q_barn": 0.171, "natural_abundance_percent": 60.108, "tests_on_radicals": {"with s-like spin": {"all_electron_a_in_HSE06_MHz": 1783, "VASP's_error_percent": {"HSE06": -1, "r²SCAN": -3, "PBEsol": 0}}, "with pure p spin": {"all_electron_a_in_HSE06_MHz": -310, "VASP's_error_percent": {"HSE06": 22, "r²SCAN": 31, "PBEsol": 5}}, "VASP's_error_in_b_in_HSE06_percent": -2}}}, "about_the_shells": "No symmetry was imposed on the runs. The approximate point group has those of the crystal's operations that keep the nearby atoms within 0.07 Å (0.2 Å in a flexible network, if its bonds match), and the main spins and their couplings within 15%, in HSE06 or on a mesh if one was run. Spins and tensors are averaged over it, since the supercell and its k-point often have less symmetry than the defect. Where they split like nuclei by more than that, the group found is too low. A shell is the nuclei of one element that lie about as far from the defect's middle and whose principal values match within about 5% of the largest, by symmetry or by chance. Its values are their mean, and its place, neighbours and axis are those of one of them. Only the defect's own atoms, those with the most spin and the most strongly coupled are given, and none that lies nearly as close to the defect's image in the next cell. The values are for one frozen structure, whose spin can be gathered on fewer atoms than ESR finds. A real centre that hops or tunnels between like distortions shows their average, and one on another of the host's sites may differ.", "approximate_point_group": "Cs", "shells": [{"nucleus": "¹¹¹Cd", "count": 1, "role": "the defect's own", "place_Å": "0.00 0.00 0.00", "from_the_nearest_atom_with_the_most_spin_Å": 2.17, "neighbours": "6 O at 2.06 to 2.20 Å", "spin_on_each_atom": {"HSE06": 0.186, "DD-PBE0": 0.184, "r²SCAN": 0.203, "PBEsol": 0.207}, "spin_in_its_sphere_in_HSE06": {"s": -0.041, "p": -0.029, "d": 0.247}, "isotropic_a_MHz": {"HSE06": 513, "DD-PBE0": 526, "r²SCAN": 350, "PBEsol": 205}, "axial_b_MHz": {"HSE06": 9.43, "DD-PBE0": 9.48, "r²SCAN": 8.96, "PBEsol": 8.9}, "principal_values_in_HSE06_MHz": [531, 507, 499], "axis_of_b_in_HSE06": "-0.34 0.00 0.94"}, {"nucleus": "¹⁷O", "count": 2, "role": "the one with the most spin in HSE06", "place_Å": "0.50 -1.68 -1.27", "neighbours": "2 Ga at 1.88 to 2.01 Å and 1 Cd at 2.17 Å", "spin_on_each_atom": {"HSE06": 0.502, "DD-PBE0": 0.519, "r²SCAN": 0.392, "PBEsol": 0.328}, "spin_in_its_sphere_in_HSE06": {"s": 0.008, "p": 0.426}, "isotropic_a_MHz": {"HSE06": -16.2, "DD-PBE0": -16.4, "r²SCAN": -24.9, "PBEsol": -7.51}, "core's_part_of_a_in_HSE06_MHz": 34.4, "axial_b_MHz": {"HSE06": -40.1, "DD-PBE0": -41.5, "r²SCAN": -31.4, "PBEsol": -25.3}, "principal_values_in_HSE06_MHz": [-96.4, 24.3, 23.6], "axis_of_b_in_HSE06": "-0.48 0.78 0.40", "quadrupole_coupling_eQVzz/h_MHz": {"HSE06": -9.15, "DD-PBE0": -9.51, "r²SCAN": -6.69, "PBEsol": -5.3}, "η_in_HSE06": 0.81}, {"nucleus": "¹⁷O", "count": 1, "place_Å": "2.01 0.00 0.69", "from_the_nearest_atom_with_the_most_spin_Å": 2.99, "neighbours": "3 Ga at 1.89 to 2.13 Å and 1 Cd at 2.13 Å", "spin_on_each_atom": {"HSE06": 0.264, "DD-PBE0": 0.262, "r²SCAN": 0.247, "PBEsol": 0.227}, "spin_in_its_sphere_in_HSE06": {"s": 0.006, "p": 0.232}, "isotropic_a_MHz": {"HSE06": -16.1, "DD-PBE0": -16.4, "r²SCAN": -20.4, "PBEsol": -9.64}, "core's_part_of_a_in_HSE06_MHz": 19.0, "axial_b_MHz": {"HSE06": -22.0, "DD-PBE0": -21.9, "r²SCAN": -20.4, "PBEsol": -18.1}, "principal_values_in_HSE06_MHz": [-60.2, 6.0, 5.83], "axis_of_b_in_HSE06": "0.87 0.00 0.49", "quadrupole_coupling_eQVzz/h_MHz": {"HSE06": 3.52, "DD-PBE0": 3.5, "r²SCAN": 3.12, "PBEsol": 2.89}, "η_in_HSE06": 0.96}, {"nucleus": "¹⁷O", "count": 1, "place_Å": "-2.01 0.00 -0.44", "from_the_nearest_atom_with_the_most_spin_Å": 3.14, "neighbours": "2 Ga at 1.83 Å and 1 Cd at 2.06 Å", "spin_on_each_atom": {"HSE06": 0.154, "DD-PBE0": 0.152, "r²SCAN": 0.154, "PBEsol": 0.145}, "spin_in_its_sphere_in_HSE06": {"s": 0.007, "p": 0.137}, "isotropic_a_MHz": {"HSE06": -22.6, "DD-PBE0": -23.0, "r²SCAN": -24.4, "PBEsol": -18.1}, "core's_part_of_a_in_HSE06_MHz": 10.9, "axial_b_MHz": {"HSE06": -13.1, "DD-PBE0": -13.0, "r²SCAN": -13.0, "PBEsol": -11.6}, "principal_values_in_HSE06_MHz": [-48.9, -9.83, -9.14], "axis_of_b_in_HSE06": "1.00 0.00 0.04", "quadrupole_coupling_eQVzz/h_MHz": {"HSE06": 7.99, "DD-PBE0": 7.96, "r²SCAN": 7.85, "PBEsol": 7.83}, "η_in_HSE06": 0.37}, {"nucleus": "⁶⁹Ga", "count": 2, "place_Å": "-0.10 -1.54 -3.04", "from_the_nearest_atom_with_the_most_spin_Å": 1.88, "neighbours": "4 O at 1.82 to 1.88 Å", "spin_on_each_atom": {"HSE06": -0.004, "DD-PBE0": -0.004, "r²SCAN": -0.003, "PBEsol": -0.001}, "spin_in_its_sphere_in_HSE06": {"s": -0.003, "p": -0.006, "d": 0.005}, "isotropic_a_MHz": {"HSE06": -30.0, "DD-PBE0": -30.4, "r²SCAN": -28.0, "PBEsol": -20.8}, "axial_b_MHz": {"HSE06": 0.73, "DD-PBE0": 0.75, "r²SCAN": 0.68, "PBEsol": 0.71}, "principal_values_in_HSE06_MHz": [-30.8, -30.7, -28.5], "axis_of_b_in_HSE06": "-0.62 0.62 -0.47", "quadrupole_coupling_eQVzz/h_MHz": {"HSE06": 17.8, "DD-PBE0": 18.2, "r²SCAN": 15.5, "PBEsol": 14.6}, "η_in_HSE06": 0.38}, {"nucleus": "¹⁷O", "count": 2, "place_Å": "-0.12 1.65 1.44", "from_the_nearest_atom_with_the_most_spin_Å": 2.78, "neighbours": "3 Ga at 1.88 to 2.04 Å and 1 Cd at 2.20 Å", "spin_on_each_atom": {"HSE06": 0.105, "DD-PBE0": 0.098, "r²SCAN": 0.132, "PBEsol": 0.131}, "spin_in_its_sphere_in_HSE06": {"s": 0.003, "p": 0.095}, "isotropic_a_MHz": {"HSE06": -9.27, "DD-PBE0": -9.12, "r²SCAN": -12.7, "PBEsol": -7.41}, "core's_part_of_a_in_HSE06_MHz": 7.82, "axial_b_MHz": {"HSE06": -9.16, "DD-PBE0": -8.63, "r²SCAN": -11.2, "PBEsol": -10.6}, "principal_values_in_HSE06_MHz": [-27.6, -0.25, 0.03], "axis_of_b_in_HSE06": "0.07 0.77 0.63", "quadrupole_coupling_eQVzz/h_MHz": {"HSE06": -2.11, "DD-PBE0": -2.14, "r²SCAN": -1.94, "PBEsol": -1.96}, "η_in_HSE06": 0.16}, {"nucleus": "⁶⁹Ga", "count": 2, "place_Å": "0.01 -3.13 0.05", "from_the_nearest_atom_with_the_most_spin_Å": 2.01, "neighbours": "6 O at 1.93 to 2.04 Å", "spin_on_each_atom": {"HSE06": -0.005, "DD-PBE0": -0.005, "r²SCAN": -0.004, "PBEsol": -0.003}, "spin_in_its_sphere_in_HSE06": {"s": -0.003, "p": -0.004, "d": 0.001}, "isotropic_a_MHz": {"HSE06": -26.9, "DD-PBE0": -26.8, "r²SCAN": -26.3, "PBEsol": -21.3}, "axial_b_MHz": {"HSE06": 0.17, "DD-PBE0": 0.17, "r²SCAN": 0.17, "PBEsol": 0.2}, "principal_values_in_HSE06_MHz": [-27.0, -27.0, -26.5], "axis_of_b_in_HSE06": "0.30 0.91 -0.29", "quadrupole_coupling_eQVzz/h_MHz": {"HSE06": 10.1, "DD-PBE0": 10.5, "r²SCAN": 7.92, "PBEsol": 6.98}, "η_in_HSE06": 0.2}, {"nucleus": "⁶⁹Ga", "count": 1, "place_Å": "3.32 0.00 -0.67", "from_the_nearest_atom_with_the_most_spin_Å": 3.33, "neighbours": "4 O at 1.82 to 1.89 Å", "spin_on_each_atom": {"HSE06": -0.002, "DD-PBE0": -0.002, "r²SCAN": -0.002, "PBEsol": 0.0}, "spin_in_its_sphere_in_HSE06": {"s": -0.002, "p": -0.003, "d": 0.002}, "isotropic_a_MHz": {"HSE06": -16.0, "DD-PBE0": -15.9, "r²SCAN": -16.5, "PBEsol": -11.9}, "axial_b_MHz": {"HSE06": 0.33, "DD-PBE0": 0.32, "r²SCAN": 0.41, "PBEsol": 0.51}, "principal_values_in_HSE06_MHz": [-16.4, -16.3, -15.3], "axis_of_b_in_HSE06": "-0.10 0.00 0.99", "quadrupole_coupling_eQVzz/h_MHz": {"HSE06": 22.0, "DD-PBE0": 22.1, "r²SCAN": 21.2, "PBEsol": 20.9}, "η_in_HSE06": 0.14}], "agreement_between_methods": {"about": "Each is against HSE06. The overlap is 1 − Σ|s − s′|/Σ(|s| + |s′|) over all atoms, and is 1 where their spins are the same. The counts and the mean are over the shells above that have a principal value of 5 MHz or more in HSE06, and the mean is of the changes' sizes, in the principal value whose axis lies nearest to that of HSE06's largest. DD-PBE0 has nearly HSE06's share of exact exchange in this host, so their agreement is little test.", "DD-PBE0": {"overlap_of_the_atoms'_spins": 0.98, "shells_with_the_same_sign_of_a": "8 of 8", "same_strongest_shell": true, "mean_change_in_the_largest_principal_value_percent": 2}, "r²SCAN": {"overlap_of_the_atoms'_spins": 0.88, "shells_with_the_same_sign_of_a": "8 of 8", "same_strongest_shell": true, "mean_change_in_the_largest_principal_value_percent": 11}, "PBEsol": {"overlap_of_the_atoms'_spins": 0.81, "shells_with_the_same_sign_of_a": "8 of 8", "same_strongest_shell": true, "mean_change_in_the_largest_principal_value_percent": 27}}, "host_crystal": {"space_group": "C2/m", "primitive_cell_Å": ["0.0000 3.0398 0.0000", "-1.3888 0.0000 5.6410", "6.1283 -1.5199 0.0022"], "supercell_matrix": [[-2, -2, -1], [-4, 1, 0], [1, -1, -2]], "nearest_image_Å": 12.6}, "run_times": ["a rough start in PBEsol or PBEsol+U, an HSE06 relaxation, and the couplings in HSE06 and then in the three other methods, in VASP (170 atoms): 7,111 s on 32 vCPUs (AMD EPYC)."]}